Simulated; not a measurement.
{"formula": "Ba3SeF3", "space_group": "R-3", "property": "lattice thermal conductivity", "of": {"temperature_K": 300}, "method": {"name": "the phonons' Boltzmann equation with three-phonon, four-phonon and isotope scattering, and wave-like tunnelling between branches, on forces from r²SCAN+rVV10", "program": "The DFT code, phono3py 4.13 and FourPhonon 1.3, with our own scripts for the force constants", "known_error": "In our test of r²SCAN near 300 K on 44 crystals that are bonded in three dimensions, it lay typically 13% above single crystals' measured values and 50% above polycrystals', and one in ten was off by a factor of 2."}, "notes": ["The crystal is taken as perfectly ordered, and any mixing of its elements on one kind of site, as in a solid solution, would usually lower the conductivity, and greatly if their masses differ widely.", "The conductivity is a mean over directions, for the perfect lattice as it is at 0 K, whether or not that survives to this temperature.", "The force constants were fitted to the forces in 100 randomly displaced supercells, with Born charges found by perturbation theory with r²SCAN.", "The strongest bonds set the cubic forces' share, which says little of a loosely held atom.", "The carriers' medians are weighted by the heat that each mode carries, and that of the free path needn't be the product of the other two. These medians follow whichever modes still carry the heat, so more scattering can raise them.", "Branches are counted from the lowest at each wavevector.", "The phonons' mesh has 729 wavevectors, and a listed mode's share of the heat is that of all its equivalent wavevectors together. The modes nearest Γ also stand for the longer waves that the mesh misses, so their shares, and those of the lowest frequencies, depend on the mesh.", "Tunnelling between branches is in the conductivity, and is left out of the shares of the heat and of the medians.", "Wavevectors q are in the reciprocal axes of the conventional cell."], "caution": "The crystal's structure or ground state is in some doubt; see the notes after the results.", "values": {"conductivity_W_per_m_K": 3.1, "conductivity_by_axis_W_per_m_K": {"a": 3.0, "b": 3.0, "c": 3.1}, "isotopically_pure_conductivity_W_per_m_K": 3.1, "conductivity_in_100_nm_grains_W_per_m_K": 1.8, "conductivity_by_axis_within_one_100_nm_grain_W_per_m_K": {"a": 1.7, "b": 1.7, "c": 1.9}, "frequency_below_which_heat_is_carried_in_100_nm_grains_cm-1": {"50%": 41, "90%": 85}, "percent_of_heat_by_the_lowest_three_branches_in_100_nm_grains": 74, "lattice_thermal_diffusivity_mm2_per_s": 2.1, "isochoric_heat_capacity_MJ_per_m3_K": 1.44, "heat_carriers": {"median_free_path_nm": 67, "median_speed_km_per_s": 2.0, "median_lifetime_ps": 29, "percent_of_heat_capacity_that_carries_half_the_heat": 0.55}, "frequency_below_which_heat_is_carried_cm-1": {"50%": 29, "90%": 67}, "percent_of_heat_by_frequency_cm-1": {"0 to 20": 26, "20 to 30": 26, "30 to 40": 14, "40 to 50": 14, "50 to 60": 7, "60 to 70": 4, "70 to 80": 2, "80 to 90": 2, "over 90": 5}, "percent_of_heat_by_branch": {"1": 39, "2": 21, "3": 25, "4": 2, "5": 2, "6": 2, "7 to 42": 9}, "modes_that_carry_the_most_heat": [{"branch": 1, "at": "q = (1/9, 0, 0)", "equivalent_wavevectors": 6, "frequency_cm-1": 11, "speed_km_per_s": 1.9, "lifetime_ps": 440, "percent_of_heat": 9.1}, {"branch": 3, "at": "q = (1/9, 0, 0)", "equivalent_wavevectors": 6, "frequency_cm-1": 21, "speed_km_per_s": 3.7, "lifetime_ps": 67, "percent_of_heat": 5.2}, {"branch": 3, "at": "q = (0, 0, 1/3)", "equivalent_wavevectors": 2, "frequency_cm-1": 19, "speed_km_per_s": 3.8, "lifetime_ps": 120, "percent_of_heat": 3.4}, {"branch": 1, "at": "q = (1/9, 0, 1/3)", "equivalent_wavevectors": 6, "frequency_cm-1": 15, "speed_km_per_s": 2.1, "lifetime_ps": 120, "percent_of_heat": 2.5}, {"branch": 1, "at": "q = (0, 1/9, 1/3)", "equivalent_wavevectors": 6, "frequency_cm-1": 15, "speed_km_per_s": 2.1, "lifetime_ps": 120, "percent_of_heat": 2.5}, {"branch": 3, "at": "q = (1/9, 0, 1/3)", "equivalent_wavevectors": 6, "frequency_cm-1": 29, "speed_km_per_s": 3.8, "lifetime_ps": 34, "percent_of_heat": 2.3}, {"branch": 3, "at": "q = (0, 1/9, 1/3)", "equivalent_wavevectors": 6, "frequency_cm-1": 29, "speed_km_per_s": 3.8, "lifetime_ps": 33, "percent_of_heat": 2.3}, {"branch": 2, "at": "q = (0, 1/9, 1/3)", "equivalent_wavevectors": 6, "frequency_cm-1": 16, "speed_km_per_s": 2.2, "lifetime_ps": 82, "percent_of_heat": 2.0}], "heat_capacity_weighted_anharmonic_linewidth_percent_of_frequency": 3.4, "cubic_forces_at_classical_thermal_displacements_percent_of_harmonic": 24, "four_phonon_percent_of_heat_carrying_phonons_scattering": 6, "tunnelling_percent_of_conductivity": 7}, "structure": {"cell": {"a": 7.73, "c": 22.329}, "sites": [["Ba", "18f", 0.0003, 0.3293, 0.088], ["Se", "6c", 0, 0, 0.3333], ["F", "18f", 0.0019, 0.6678, 0.4604]], "relaxed_in": "r²SCAN+rVV10", "starting_structure": "a calculated one from the Alexandria database"}, "ground_state": {"method": "r²SCAN+rVV10", "program": "dft", "energy_above_hull_meV_per_atom": 65, "magnetic_order": "none"}, "notes_on_the_results": {"notes": ["The conductivity would be 6% higher without four-phonon scattering, and unchanged in the relaxation-time approximation.", "Our own correction for the longest sound waves, which phono3py's mesh samples poorly, gives 14% of the conductivity.", "The grains' walls are taken to scatter every phonon. The conductivity in grains includes 0.20 W/(m K) of tunnelling, which was calculated again with the walls' scattering added to the modes' widths. The values by axis within one grain include tunnelling.", "Tunnelling isn't calculated again for the mean values without four-phonon scattering and with one isotope of each element, but is held at 0.20 W/(m K).", "By the fitted force constants, the lowest optical mode at Γ is 61 cm⁻¹, with 96% of its kinetic energy on Ba; and the lowest mode of the waves that double the cell, at q = (0, 0, 3/2), is 44 cm⁻¹, moving the atoms mostly perpendicular to c, with 78% of its kinetic energy on Ba and 18% on Se. A mode can be low because its atoms are heavy, so these shares needn't show which atom is held most loosely.", "A separate calculation of its harmonic spectrum, by frozen waves, found no imaginary mode at its own wavevectors.", "The remaining notes are on the crystal's structure and ground state.", "In r²SCAN+rVV10, a gap as narrow as this crystal's is often half the real one, or less."]}, "run_times": {"this_property": ["Drawing of randomly displaced supercells: 2 s on 4 vCPUs (AMD EPYC).", "r²SCAN+rVV10 single point, 104 runs: from 6 s (42 atoms, 6 k-points) to 54 s (70 atoms, 6 k-points) on 16 vCPUs, summing to 41 min.", "r²SCAN DFPT permittivity and Born charges with their ground state (14 atoms, 100 k-points, further k-points of its own for the field's response): 30 s on 16 vCPUs (AMD EPYC).", "phono3py and FourPhonon, phonon Boltzmann transport with three-phonon scattering and randomly sampled four-phonon processes, after a fit of force constants to given forces (14 atoms, 729 three-phonon q-points): 6.7 min on 16 vCPUs (AMD EPYC).", "Together these used 13 vCPU-hours."]}}